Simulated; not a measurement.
{"property": "binding of a point defect to a dislocation", "host": "GaP", "host_structure": "zinc-blende", "dislocation": "perfect 60° dislocation", "burgers_vector": "1/2⟨110⟩, 3.86 Å long", "line": "⟨110⟩", "glide_plane": "{111}", "core": "Ga core", "form": "glide set, with a 5/7 ring and a single period (rings as seen along the line)", "defect": "Te in place of P", "series": ["Substitutes for P, and its vacancy, at the perfect 60° dislocation (Ga core) in GaP, by defect", "Te in place of P at the dislocations of GaP, by dislocation"], "definition": "The defect's energy in the perfect crystal less that at its best place found at the core, each over the same cell without it, so that a positive value means attraction. The defect is defined by the atoms added and removed, and may take any shape. The main value has the Fermi level at the middle of each method's own gap, and on each side the charge that HSE06 makes stable there, among those found. The cores' own bands keep their filling.", "cell": "A periodic cell of 576 atoms, 15.4 Å long along the line, has two straight dislocations of opposite sign. Each lies 19 Å from the nearest other, and the cell was strained to cancel its mean stress, except along the line. They were begun undissociated, and the cell is too small for widely split partials. The two cores are chemically unlike, and can carry opposite charges, which shifts each one's electrostatic potential. One dislocation takes the defect.", "method": "Plane-wave PAW DFT in our DFT code, at 0 K, with no vibrations or spin–orbit coupling. Every run has a cutoff of 330 eV (the middle of its fade, and below the program's default for many elements) and Gaussian smearing of 0.01 eV. r²SCAN relaxed the structures, at its own lattice. The values in HSE06 and a dielectric-dependent r²SCAN hybrid (10.7% exact exchange, which is 1/ε∞ in r²SCAN) are single points on those. Each supercell's energy follows our DFT code's search for lower electronic states, magnetic ones included. The reference is a perfect supercell of 576 atoms with the same length along the line. Forces are under 0.02 eV/Å, at the k-point (¼, ¼, ¼). Charged cells have Kumagai and Oba's correction, with r²SCAN's static permittivity (a mean of 11.4), and the two cells are aligned by the potential at the atoms farthest from the cores. A charge counts only where our own test finds its carriers bound to the defect, and not spread through the cell or along a core. A carrier that only a hybrid's own relaxation would trap is missed.", "search": "At the core the learned potential PET-MAD made 57 relaxations, from unlike sites and from random leaps. At each charge of the main search another learned potential relaxed 36 starts. DFT relaxed 24 structures: the lowest of those and some sites picked for their strain or bonding, and at other charges its own lowest and some with a bond opened. The perfect crystal was searched likewise, with 5 in DFT.", "known_errors": "This kind of calculation missed its small check against measurements. In Si, r²SCAN binds neutral O 44% and neutral B 90% more strongly than measured, and neutral Au 53% more weakly, though measurements average over sites. A weaker check of sites, mostly against images of nitride alloys, passed with 9 of 10: in eight cases in GaN, AlN and diamond (four from one experiment) r²SCAN puts the solute on the observed side of the core, as its size alone would, and in GaN it picks the dislocation that gathers more Al, but not the one that gathers more Mg. Binding energies in other hosts, and the charge levels, are unchecked. In 15 repeats, a cell with 1.8 times the atoms changed r²SCAN's binding by 0.025 eV (3%) on average, and by up to 0.08 eV (20%) for a charged dopant in GaAs. In 5, a longer line changed it by 0.016 eV (1%) on average. In 29 random cases, two searches from different seeds, one twice as wide and neither with exchanges of atoms, gave main values within 0.05 eV in 25. For a vacancy and an interstitial in SiC they differed by 0.6 and 0.7 eV (19 and 66%). In 6 cases the energy at some charge differed by over 0.1 eV, so the other charges and the levels are less sure. On 67 bindings in 14 semiconductors, r²SCAN in VASP differed by 0.024 eV (2%) on average, and at most by 0.18 eV (43%), for Cu in InP. That leaves out five in which VASP ended in another spin state, and those in which it gave no value. In 58 tests of r²SCAN, PBEsol and RPBE on small cells, these settings gave forces within 0.5% of those at 600 eV with the default cores.", "doubts": ["A charged defect's binding here includes the electrostatic potential of a charged line, which depends on the distance to the other core, and in a real crystal on its screening."], "charge": {"at_the_core": 1, "in_the_perfect_crystal": 1}, "binding_energy_eV": {"r²SCAN": 0.64, "HSE06": 0.6, "dielectric-dependent r²SCAN hybrid": 0.65}, "agreement": "All find attraction. They span 0.05 eV, or 8% of their mean size.", "by_charge": {"+1": {"r²SCAN at the core": "4 Ga at 2.66–2.90 Å, 0.0 μB", "r²SCAN in the perfect crystal": "4 Ga at 2.64–2.65 Å, 0.0 μB", "binding_eV": {"r²SCAN": 0.64, "HSE06": 0.6}}, "0": {"r²SCAN at the core": "4 Ga at 2.66–2.93 Å, 1.0 μB", "r²SCAN in the perfect crystal": "leaves electrons in a band"}, "−1": {"r²SCAN at the core": "4 Ga at 2.67–2.94 Å, 0.0 μB", "r²SCAN in the perfect crystal": "3 Ga at 2.61 Å, 0.0 μB, and metastable, as freeing carriers to a band gains 0.31 eV"}, "−2": {"r²SCAN at the core": "leaves electrons in a band", "r²SCAN in the perfect crystal": "not calculated"}, "−3": {"r²SCAN at the core": "4 Ga at 2.57–2.82 Å, 0.0 μB, but not stable while the clean core is neutral, so the core itself may hold these carriers", "r²SCAN in the perfect crystal": "not calculated"}}, "charge_levels": {"about": "Transitions between the charges that count, in eV above the perfect crystal's valence edge, so with no shallow, hydrogen-like ones. HSE06 has only the charges that r²SCAN makes stable, or nearly so, in or near its gap, at the core or in the crystal. The core's are given only within the window in which the clean core stays neutral, as judged by the clean array's bands and by opening or forming a bond to trap two carriers, with like trials of one. Here it's narrowed by a deeper trap, which separate runs found by relaxing a guest's charged form without the guest.", "r²SCAN": {"crystal's_gap": 1.85, "in_the_perfect_crystal": "none found", "window": [0.22, 1.11], "at_the_core": {"+1/0": 0.89, "0/−1": 1.01}, "binding_eV_with_the_Fermi_level_at_the_window's_ends": [0.64, 0.96]}, "HSE06": {"crystal's_gap": 2.23, "in_the_perfect_crystal": "none found", "window": [0.28, 1.47], "at_the_core": {"+1/0": 1.21, "0/−1": 1.31}, "binding_eV_with_the_Fermi_level_at_the_window's_ends": [0.6, 1.02]}}, "by_place": {"about": "r²SCAN's binding at each unlike place that it relaxed, with the charge +1 there and in the perfect crystal.", "columns": ["x from the core's middle (Å)", "y", "the clean site's volume (% over the crystal's)", "nearest atoms", "binding (eV)"], "rows": [[-0.1, -3.1, 15.8, "4 Ga at 2.66–2.90 Å", 0.64], [-3.7, -3.3, 4.0, "4 Ga at 2.66–2.75 Å", 0.23], [3.5, -3.3, 4.0, "4 Ga at 2.66–2.78 Å", 0.2], [2.9, -0.2, 1.3, "4 Ga at 2.58–2.78 Å", 0.17], [8.8, -9.7, 0.2, "4 Ga at 2.64–2.65 Å", -0.02, "between the dislocations"], [-2.1, -0.2, 1.7, "4 Ga at 2.55–2.75 Å", -0.14], [-0.5, 3.1, -5.8, "4 Ga at 2.58–2.66 Å", -0.32], [-0.1, -3.1, 15.8, "4 Ga at 2.65–2.84 Å", -0.61]]}, "structures_in_r²SCAN": {"about": "Of the main states. Atoms are given in Å from the guest, with z along the line, and at the core y normal to {111}. The crystal's nearest neighbours are 2.36 Å apart. A Löwdin charge depends on its basis, and suits only a comparison of the two places.", "clean_core": {"period_ang": 3.86, "in_7.71_ang_of_line": {"rings_of_3_4_5_or_7_atoms": {"5": 2, "7": 6}, "atoms_without_their_four_usual_neighbours": {"Ga bonded to 1 Ga and 2 P": 2, "Ga bonded to 1 Ga and 3 P": 2}}, "shortest_and_longest_bonds_ang": {"Ga–P": [2.28, 2.56], "Ga–Ga": [2.41, 2.41]}, "least_and_greatest_bond_angle_deg": [93, 143]}, "at_the_core": {"ang_from_the_core's_middle": 3.1, "side": "away from the extra half-plane (stretched)", "clean_site's_Voronoi_volume_percent_over_the_crystal's": 15.8, "clean_site's_neighbours": {"Ga": 4}, "electron's_potential_energy_at_the_clean_site_over_the_far_atoms'_eV": -0.42, "nearest_atoms": "4 Ga at 2.66–2.90 Å", "ang_off_its_site": 0.08, "host_atoms_that_moved_over_0.3_bonds": 0, "Lowdin_charge_e": 0.21, "moment_added_to_the_cell_muB": 0.0, "charge_correction_eV": 0.06, "atoms": ["Te 0.00 0.00 0.00", "Ga -1.52 0.66 2.08", "Ga -0.08 -2.78 0.13", "Ga -1.56 0.66 -2.21", "Ga 2.79 0.69 0.37", "P -0.05 -0.05 -3.87", "P -0.05 -0.05 3.92", "P -2.07 2.94 1.59", "P 3.58 -0.26 -1.61", "P 1.08 -3.41 -1.81", "P -3.69 -0.28 1.85", "P 1.08 -3.42 2.11", "P -2.36 -3.45 0.05"]}, "in_the_perfect_crystal": {"nearest_atoms": "4 Ga at 2.64–2.65 Å", "ang_off_its_site": 0.0, "host_atoms_that_moved_over_0.3_bonds": 0, "Lowdin_charge_e": 0.32, "moment_added_to_the_cell_muB": 0.0, "charge_correction_eV": 0.07, "atoms": ["Te 0.00 0.00 0.00", "Ga -1.25 0.88 2.15", "Ga -1.25 0.88 -2.15", "Ga 2.49 0.88 0.00", "Ga 0.00 -2.65 0.00", "P 0.01 -0.01 3.90", "P 0.01 -0.01 -3.90", "P 3.39 -0.01 1.96", "P 3.39 0.00 -1.96", "P 1.13 -3.19 1.96", "P 1.13 -3.19 -1.96", "P 2.25 3.20 0.00", "P -2.27 -3.19 0.00", "P -3.39 0.00 -1.95", "P -3.40 0.00 1.95", "P -1.13 3.20 1.95", "P -1.13 3.20 -1.95"]}}, "run_times": ["r²SCAN relaxation of the host alone in the dipole's cell, with a search for lower electronic states, in our DFT code (576 atoms): 45 s on one H100.", "a search of a defect's sites and shapes, with the learned potential PET-MAD, 2 runs (576 atoms): 137 to 229 s each on 16 vCPUs (AMD EPYC 9755, Intel Xeon).", "r²SCAN relaxation of the defect in the dipole's cell, with a search for lower electronic states, in our DFT code, 24 runs (576 atoms): 50 to 290 s each on one H100.", "relaxations with a learned potential, and not DFT, 9 runs (576 atoms): 3 to 15 s each on one shared H100.", "r²SCAN relaxation of the host after the guest has left, in the dipole's cell, with a search for lower electronic states, in our DFT code, 4 runs (576 atoms): 47 to 54 s each on one H100.", "HSE06 single point of the defect in the dipole's cell, with a search for lower electronic states, in our DFT code, 4 runs (576 atoms): 100 to 107 s each on one H100.", "HSE06 single point of the host alone in the dipole's cell, with a search for lower electronic states, in our DFT code (576 atoms): 85 s on one H100.", "r²SCAN relaxation of carriers that the clean core traps, in the dipole's cell, with a search for lower electronic states, in our DFT code, 6 runs (576 atoms): 64 to 160 s each on one H100.", "HSE06 single point of carriers that the clean core traps, in the dipole's cell, with a search for lower electronic states, in our DFT code, 2 runs (576 atoms): 90 to 91 s each on one H100.", "dielectric-dependent r²SCAN hybrid single point of the defect in the dipole's cell, with a search for lower electronic states, in our DFT code (576 atoms): 131 s on one H100.", "dielectric-dependent r²SCAN hybrid single point of the host alone in the dipole's cell, with a search for lower electronic states, in our DFT code (576 atoms): 116 s on one H100.", "r²SCAN relaxation of the host alone in the perfect supercell, with a search for lower electronic states, in our DFT code (576 atoms): 35 s on one H200.", "r²SCAN relaxation of the defect in the perfect supercell, with a search for lower electronic states, in our DFT code, 5 runs (576 atoms): 46 to 121 s each on one H100.", "HSE06 single point of the defect in the perfect supercell, with a search for lower electronic states, in our DFT code, 2 runs (576 atoms): 105 to 114 s each on one H100.", "HSE06 single point of the host alone in the perfect supercell, with a search for lower electronic states, in our DFT code (576 atoms): 79 s on one H200.", "dielectric-dependent r²SCAN hybrid single point of the defect in the perfect supercell, with a search for lower electronic states, in our DFT code (576 atoms): 134 s on one H100.", "dielectric-dependent r²SCAN hybrid single point of the host alone in the perfect supercell, with a search for lower electronic states, in our DFT code (576 atoms): 112 s on one H200."]}